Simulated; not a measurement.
{"material": "amorphous Ge₂As₃Se₅", "defect": "holes trapped by the film itself, singly and as a closed-shell pair", "method": "These results are calculated by density functional theory, in the hybrid HSE06 unless a key names another functional. The film is modelled by 6 periodic cells, with no surface, which were chosen from 10 for a low energy and a wide gap. First a learned NEP potential quenched them from the melt at about 0.5 K/ps under 0.3 GPa, and the learned PET-MAD-S 1.6 annealed those. r²SCAN then aged each by keeping whichever of over 100 local disturbances lowered it, and r²SCAN+rVV10 relaxed it to zero stress. Plain r²SCAN then relaxed its atoms once more. Each site is one cell, with the deepest trap that was found in it at each charge. A pair can lie elsewhere than a single carrier, or switch several bonds, so U needn't be one trap's. A plane-wave PAW code relaxed each charge at fixed volume and spin, first in r²SCAN (500 eV) from distorted starts and from the neighbouring charges' structures, and then in HSE06 (450 eV) from the best of those, at Γ. Spin–orbit coupling and zero-point motion are left out. Charged cells have Kumagai and Oba's correction, and vertical levels that of Gake et al., both in our own code, with the film's dielectric constants from perturbation theory in r²SCAN, at Γ in one to three of its cells.", "known_error": "The cell's size and the search weren't tested for this film. In oxides and nitrides each moved a site's level in HSE06 by about 0.2 eV, which is as large as many of these depths. A pair of carriers is seldom located here, and counts as trapped even where it isn't located.", "check_against_measurements": "Only one quantity was checked in a chalcogenide glass. In As₂Se₃, HSE06's U of a trapped electron or hole averaged −0.39 eV, with a standard deviation of 0.31 over 12 values, against −0.72 for native defects from photoconductivity. That has the right sign, but misses our bar of 0.3 eV, and the measured defects needn't be these.", "definitions": "A level is the Fermi level at which two relaxed charges are equal in energy, whatever barrier lies between them. A vertical level keeps the atoms of its first charge, and has no attraction between electron and hole. Each method's edges are its own highest filled and lowest empty levels of the same cell with nothing added. They can be tail states, and they and the film's own traps can lie on the miscoordinated atoms that a fast quench leaves. U is the level at which a charge gains an electron less that at which it loses one. A carrier counts as spread if under about half of it lies in a sphere of 15 atoms' volume. So small a cell can't hold a shallow, hydrogen-like state. A state with no unpaired electron is spin-restricted. Each method has its own state of each charge, which is the lowest that it found, except that one with a spread carrier has to be 0.7 eV lower to count. Charges that weren't tried can be lower, as the film itself can trap further carriers. A bond is any contact within 0.45 Å of the covalent radii's sum that no third atom bridges at over 80°. An atom's spin or share is that in its Voronoi cell.", "charges_tried": ["+2", "+1", "0"], "site": "3 of 6", "the_host_cells_atoms_by_number_of_bonds_in_r2scan": {"As": {"3": 29, "4": 1}, "Ge": {"3": 1, "4": 19}, "Se": {"2": 50}}, "structure_before_relaxing_made_from_the_r2scan_host": {"lattice_angstrom": [[13.87, -0.683, -0.102], [-0.672, 14.172, -0.225], [-0.113, -0.237, 14.818]], "positions_angstrom": {"As1": [4.87, 3.48, 9.71], "As2": [0.04, 8.11, 13.06], "As3": [1.42, 1.25, 13.72], "As4": [9.1, 7.71, 2.28], "As5": [6.53, 4.85, 8.42], "As6": [11.47, 7.49, 2.98], "As7": [12.2, 10.56, 8.61], "As8": [12.13, 0.99, 12.36], "As9": [0.29, 12.44, 7.86], "As10": [3.29, 4.14, 4.8], "As11": [3.9, 8.94, 14.1], "As12": [5.88, 8.22, 8.51], "As13": [10.21, 12.66, 4.61], "As14": [12.06, 2.67, 10.52], "As15": [3.41, 7.49, 4.15], "As16": [6.19, 10.63, 9.1], "As17": [8.5, 1.22, 4.91], "As18": [8.05, 1.96, 14.54], "As19": [5.9, 7.46, 3.43], "As20": [12.37, 8.88, 1.07], "As21": [6.38, -0.84, 12.16], "As22": [10.3, 1.35, 0.67], "As23": [7.99, 1.05, 12.22], "As24": [3.72, 10.69, 8.84], "As25": [1.29, 13.62, 9.85], "As26": [0.93, 3.2, 4.78], "As27": [11.67, 12.46, 10.06], "As28": [1.44, 4.64, 8.85], "As29": [2.57, 5.54, 2.84], "As30": [-0.57, 3.4, 6.72], "Ge31": [7.99, 7.59, 9.61], "Ge32": [-0.19, 10.19, 10.34], "Ge33": [0.14, 6.5, 9.84], "Ge34": [6.24, 9.88, 11.46], "Ge35": [11.79, -0.5, 8.23], "Ge36": [5.96, 1.59, 7.14], "Ge37": [3.16, 3.83, 0.87], "Ge38": [3.41, 13.15, 8.55], "Ge39": [1.63, 14.5, 0.72], "Ge40": [7.41, 8.32, 6.57], "Ge41": [10.75, 3.59, 4.01], "Ge42": [9.33, 10.43, 4.11], "Ge43": [10.03, -0.29, 12.34], "Ge44": [0.28, 5.3, 3.78], "Ge45": [1.1, 11.53, 2.73], "Ge46": [2.69, 11.64, 5.31], "Ge47": [12.43, 5.07, 6.56], "Ge48": [3.49, 4.91, 13.42], "Ge49": [6.71, 6.58, 0.13], "Ge50": [5.07, 0.0, 14.04], "Se51": [2.94, 12.54, 14.67], "Se52": [-0.12, 13.37, 1.88], "Se53": [11.13, 2.65, 13.77], "Se54": [12.21, 4.27, 2.26], "Se55": [0.41, 11.06, 4.97], "Se56": [11.88, 5.83, 8.74], "Se57": [7.79, 3.03, 7.46], "Se58": [2.74, 13.77, 6.33], "Se59": [6.17, 8.9, 0.27], "Se60": [2.75, 6.93, 14.67], "Se61": [0.03, 7.09, 5.36], "Se62": [3.87, 10.0, 6.52], "Se63": [0.86, 3.43, 0.07], "Se64": [9.46, 8.16, 7.78], "Se65": [9.03, -0.66, 3.5], "Se66": [0.88, 9.51, 1.56], "Se67": [0.56, 2.9, 10.32], "Se68": [11.75, 1.69, 5.06], "Se69": [6.55, 11.48, 13.2], "Se70": [6.66, 0.8, 0.96], "Se71": [5.49, 14.31, 8.79], "Se72": [3.92, 2.78, 7.59], "Se73": [9.75, 13.12, 14.34], "Se74": [9.09, 10.12, 1.78], "Se75": [3.39, 5.38, 10.05], "Se76": [8.27, 8.65, 11.69], "Se77": [5.95, 5.45, 2.1], "Se78": [3.74, 1.74, 13.02], "Se79": [10.85, 1.62, 8.73], "Se80": [12.15, 8.58, 11.75], "Se81": [4.28, 8.56, 11.74], "Se82": [-0.06, 0.17, 7.05], "Se83": [9.1, 6.67, 0.13], "Se84": [3.48, 6.15, 6.15], "Se85": [3.43, 11.86, 3.08], "Se86": [9.32, 12.59, 6.84], "Se87": [8.14, 5.29, 10.12], "Se88": [7.19, 10.24, 5.2], "Se89": [6.13, 0.73, 4.95], "Se90": [9.37, 12.04, 10.62], "Se91": [10.27, 5.22, 5.63], "Se92": [12.47, 6.57, 14.66], "Se93": [0.03, 5.89, 12.12], "Se94": [1.32, 11.76, 11.37], "Se95": [7.03, 6.38, 5.24], "Se96": [11.07, 8.97, 4.83], "Se97": [1.27, 8.53, 9.41], "Se98": [5.92, 5.11, 13.1], "Se99": [8.58, 3.01, 3.27], "Se100": [3.48, 1.88, 2.33]}}, "gap_in_hse06_ev": 1.65, "gap_in_r2scan_ev": 1.15, "levels": [{"charges": "+2/+1", "above_valence_edge_in_hse06_ev": 0.49, "below_conduction_edge_in_hse06_ev": 1.16, "above_valence_edge_in_r2scan_ev": 0.17}, {"charges": "+1/0", "above_valence_edge_in_hse06_ev": 0.33, "below_conduction_edge_in_hse06_ev": 1.33, "above_valence_edge_in_r2scan_ev": 0.07}, {"charges": "+2/0", "above_valence_edge_in_hse06_ev": 0.41, "below_conduction_edge_in_hse06_ev": 1.24, "above_valence_edge_in_r2scan_ev": 0.12}], "vertical_levels": [{"from_charge": "+2", "to_charge": "+1", "above_valence_edge_in_hse06_ev": 1.05, "below_conduction_edge_in_hse06_ev": 0.6}, {"from_charge": "+1", "to_charge": "+2", "above_valence_edge_in_hse06_ev": -0.08, "below_conduction_edge_in_hse06_ev": 1.73, "notes_on_hse06": ["Here it lies within the valence band."]}, {"from_charge": "+1", "to_charge": "0", "above_valence_edge_in_hse06_ev": 0.91, "below_conduction_edge_in_hse06_ev": 0.74}], "u_by_charge_in_hse06_ev": {"+1": -0.17}, "states_in_hse06": [{"charge": "+2", "unpaired_electrons": 0, "carriers": "paired, and not located", "lowest_of_the_charges_tried_at_fermi_levels": "below 0.41 eV", "correction_included_in_hse06_ev": 0.55, "shortest_new_or_shortened_bonds_of_the_film": ["Ge37–Ge48 at 2.45 Å"], "unpaired_electrons_tried_in_either_method": [0], "starts": {"HSE06": 2, "r²SCAN": 22}, "largest_force_ev_per_angstrom": 0.017, "relaxed_positions_of_atoms_that_moved_over_0.15_angstrom": {"As3": [1.6, 1.52, 13.63], "As4": [9.48, 7.71, 2.22], "As6": [11.85, 7.72, 2.92], "As8": [12.23, 0.81, 12.32], "As10": [3.29, 4.23, 4.98], "As11": [4.18, 9.16, 14.17], "As15": [3.45, 7.58, 4.0], "As16": [6.07, 10.63, 9.0], "As18": [8.24, 1.98, 14.5], "As19": [6.0, 7.64, 3.4], "As20": [12.48, 9.14, 0.92], "As21": [6.4, -0.67, 12.09], "As22": [10.4, 1.22, 0.67], "As23": [8.13, 1.1, 12.19], "As24": [3.61, 10.67, 8.66], "As26": [0.97, 3.21, 4.93], "As29": [2.46, 5.52, 3.06], "As30": [-0.6, 3.29, 6.82], "Ge37": [2.96, 3.97, 1.13], "Ge39": [1.7, 14.74, 0.63], "Ge44": [0.16, 5.27, 3.97], "Ge45": [1.2, 11.85, 2.56], "Ge46": [2.71, 11.77, 5.17], "Ge47": [12.35, 4.95, 6.7], "Ge48": [4.4, 5.37, 15.0], "Ge49": [7.23, 6.94, -0.09], "Ge50": [5.16, 0.25, 13.97], "Se51": [2.96, 12.81, 14.53], "Se52": [-0.03, 13.76, 1.89], "Se53": [11.39, 2.46, 13.85], "Se54": [12.16, 4.32, 2.39], "Se55": [0.48, 11.16, 4.71], "Se56": [11.82, 5.73, 8.87], "Se59": [6.5, 9.16, 0.23], "Se60": [3.0, 7.26, 15.11], "Se61": [-0.04, 7.02, 5.57], "Se62": [3.93, 10.13, 6.33], "Se63": [0.94, 3.7, -0.01], "Se64": [9.4, 8.02, 7.8], "Se66": [1.0, 10.0, 1.16], "Se69": [6.47, 11.61, 13.11], "Se70": [6.75, 0.93, 0.91], "Se74": [9.28, 10.1, 1.84], "Se77": [6.31, 5.72, 1.89], "Se78": [3.88, 2.13, 13.11], "Se82": [-0.13, 0.05, 6.99], "Se83": [9.58, 6.9, -0.06], "Se84": [3.46, 6.39, 6.08], "Se85": [3.51, 12.16, 2.97], "Se87": [7.93, 5.32, 10.26], "Se91": [10.21, 5.09, 5.76], "Se92": [12.7, 6.7, 14.81], "Se98": [5.93, 5.32, 13.21], "Se100": [3.63, 2.06, 2.29]}}, {"charge": "+1", "unpaired_electrons": 1, "carriers": "bound", "correction_included_in_hse06_ev": 0.14, "atoms_with_most_spin": [{"atom": "As15", "spin": 0.47, "bonds": "Se at 2.36, As at 2.53, As at 2.83 Å"}], "other_minima": [{"uncorrected_energy_over_this_in_hse06_ev": 0.3, "unpaired_electrons": 1}], "unpaired_electrons_tried_in_either_method": [1], "starts": {"HSE06": 6, "r²SCAN": 10}, "largest_force_ev_per_angstrom": 0.019, "relaxed_positions_of_atoms_that_moved_over_0.15_angstrom": {"As3": [1.57, 1.25, 13.6], "As4": [9.27, 7.7, 2.26], "As6": [11.62, 7.52, 2.98], "As10": [3.24, 4.41, 4.79], "As11": [4.1, 8.92, 13.97], "As15": [3.57, 7.86, 4.28], "As19": [5.96, 7.7, 3.46], "As29": [2.37, 5.73, 2.86], "Ge37": [2.69, 3.79, 1.32], "Ge48": [4.22, 5.06, 14.99], "Ge49": [7.03, 6.73, 0.02], "Se52": [-0.09, 13.37, 1.71], "Se59": [6.36, 8.98, 0.19], "Se60": [2.89, 7.03, 14.8], "Se63": [0.86, 3.42, -0.1], "Se64": [9.43, 8.0, 7.77], "Se76": [8.36, 8.73, 11.6], "Se77": [6.05, 5.64, 1.99], "Se78": [3.84, 1.87, 13.05], "Se81": [4.48, 8.4, 11.68], "Se83": [9.38, 6.73, 0.06], "Se84": [3.48, 6.39, 6.13], "Se87": [7.92, 5.31, 10.27], "Se91": [10.23, 5.09, 5.71], "Se92": [12.59, 6.57, 14.76], "Se98": [5.88, 5.03, 13.3]}}, {"charge": "0", "unpaired_electrons": 0, "lowest_of_the_charges_tried_at_fermi_levels": "above 0.41 eV", "other_minima": [{"uncorrected_energy_over_this_in_hse06_ev": 0.14, "unpaired_electrons": 0}], "unpaired_electrons_tried_in_either_method": [0], "starts": {"HSE06": 2, "r²SCAN": 4}, "largest_force_ev_per_angstrom": 0.035, "relaxed_positions_of_atoms_that_moved_over_0.15_angstrom": {"Se66": [0.86, 9.65, 1.46]}}], "converged_relaxations_on_16_vcpus": {"HSE06": {"count": 10, "median_seconds": 550, "longest_seconds": 714}, "r²SCAN": {"count": 36, "median_seconds": 86, "longest_seconds": 139}}}